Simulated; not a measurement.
{"formula": "C11H13FN2O5", "space_group": "P-1", "property": "electric field gradients and quadrupole couplings", "method": {"name": "r²SCAN+rVV10", "program": "dft", "known_error": "In our tests on 74 crystals, 83 quadrupole couplings of various elements lay typically 10% from the measured ones, and within 25% four times in five, though small ones can be far off."}, "notes": ["The gradients are for atoms at rest. Vzz is the tensor's principal value of largest size. A coupling is the size of eQVzz/h, for the isotope's tabulated quadrupole moment Q (Stone, IAEA, INDC(NDS)-0833, 2021). A site's number counts its element's sites in the structure's order.", "Our tests had no ²H, and no ¹⁴N in a molecule. Where water or a CH₃, NH₃ or NH₄ group turns, a measured coupling is an average, and can be far smaller.", "The remaining notes are on the crystal's structure and ground state.", "In a crystal of molecules, the gap in r²SCAN+rVV10 was typically 35 to 45% narrower than by G₀W₀ in our tests."], "caution": "Some of these results are doubtful; see the notes after them.", "structure": {"cell": {"a": 7.13, "b": 7.495, "c": 10.572, "alpha": 94.14, "beta": 94.2, "gamma": 102.59}, "sites": [["C", "2i", 0.0034, 0.2128, 0.23], ["C", "2i", 0.0331, 0.7583, 0.9948], ["C", "2i", 0.068, 0.1946, 0.1057], ["C", "2i", 0.1896, 0.662, 0.4158], ["C", "2i", 0.2601, 0.6606, 0.8631], ["C", "2i", 0.307, 0.6222, 0.3076], ["C", "2i", 0.3068, 0.6434, 0.0911], ["C", "2i", 0.3343, 0.2083, 0.6279], ["C", "2i", 0.4261, 0.9422, 0.2391], ["C", "2i", 0.4708, 0.7958, 0.1523], ["C", "2i", 0.4805, 0.7748, 0.2915], ["H", "2i", -0.0087, 0.7693, 0.0909], ["H", "2i", 0.0573, 0.5553, 0.4118], ["H", "2i", 0.1508, 0.795, 0.4082], ["H", "2i", 0.198, 0.1464, 0.0935], ["H", "2i", 0.2062, 0.6947, 0.6745], ["H", "2i", 0.2167, 0.1144, 0.6669], ["H", "2i", 0.2531, 0.1538, 0.4431], ["H", "2i", 0.2997, 0.3437, 0.6262], ["H", "2i", 0.279, 0.9583, 0.2415], ["H", "2i", 0.3547, 0.4941, 0.3191], ["H", "2i", 0.3645, 0.5264, 0.0582], ["H", "2i", 0.426, 0.743, 0.5319], ["H", "2i", 0.464, 0.9322, 0.7436], ["O", "2i", 0.0763, 0.1678, 0.3292], ["O", "2i", 0.1853, 0.6041, 0.1895], ["O", "2i", 0.2976, 0.659, 0.5337], ["O", "2i", 0.359, 0.1381, 0.5022], ["O", "2i", 0.4018, 0.5969, 0.8489], ["N", "2i", 0.1576, 0.7138, 0.764], ["N", "2i", 0.1933, 0.6889, 0.982], ["F", "2i", 0.3671, 0.1669, 0.9119]], "relaxed_in": "r²SCAN+rVV10", "starting_structure": "a measured one from the Crystallography Open Database"}, "values": {"sites": {"C1": {"Vzz_1e21_V_per_m2": 3.24, "asymmetry": 0.86}, "C2": {"Vzz_1e21_V_per_m2": -3.66, "asymmetry": 0.61}, "C3": {"Vzz_1e21_V_per_m2": 1.08, "asymmetry": 0.7}, "C4": {"Vzz_1e21_V_per_m2": 3.64, "asymmetry": 0.31}, "C5": {"Vzz_1e21_V_per_m2": 2.1, "asymmetry": 0.9}, "C6": {"Vzz_1e21_V_per_m2": 4.34, "asymmetry": 0.17}, "C7": {"Vzz_1e21_V_per_m2": -3.83, "asymmetry": 0.7}, "C8": {"Vzz_1e21_V_per_m2": 3.69, "asymmetry": 0.4}, "C9": {"Vzz_1e21_V_per_m2": 1.81, "asymmetry": 0.15}, "C10": {"Vzz_1e21_V_per_m2": 5.22, "asymmetry": 0.61}, "C11": {"Vzz_1e21_V_per_m2": 1.89, "asymmetry": 0.52}, "H1": {"Vzz_1e21_V_per_m2": 2.8, "asymmetry": 0.05, "isotope": "2H", "quadrupole_coupling_size_MHz": 0.194, "highest_NQR_line_MHz": 0.148}, "H2": {"Vzz_1e21_V_per_m2": 2.73, "asymmetry": 0.07, "isotope": "2H", "quadrupole_coupling_size_MHz": 0.189, "highest_NQR_line_MHz": 0.145}, "H3": {"Vzz_1e21_V_per_m2": 2.61, "asymmetry": 0.06, "isotope": "2H", "quadrupole_coupling_size_MHz": 0.18, "highest_NQR_line_MHz": 0.138}, "H4": {"Vzz_1e21_V_per_m2": 2.94, "asymmetry": 0.09, "isotope": "2H", "quadrupole_coupling_size_MHz": 0.203, "highest_NQR_line_MHz": 0.157}, "H5": {"Vzz_1e21_V_per_m2": 2.32, "asymmetry": 0.19, "isotope": "2H", "quadrupole_coupling_size_MHz": 0.16, "highest_NQR_line_MHz": 0.128}, "H6": {"Vzz_1e21_V_per_m2": 2.62, "asymmetry": 0.05, "isotope": "2H", "quadrupole_coupling_size_MHz": 0.181, "highest_NQR_line_MHz": 0.138}, "H7": {"Vzz_1e21_V_per_m2": 3.48, "asymmetry": 0.14, "isotope": "2H", "quadrupole_coupling_size_MHz": 0.241, "highest_NQR_line_MHz": 0.189}, "H8": {"Vzz_1e21_V_per_m2": 2.58, "asymmetry": 0.05, "isotope": "2H", "quadrupole_coupling_size_MHz": 0.178, "highest_NQR_line_MHz": 0.136}, "H9": {"Vzz_1e21_V_per_m2": 2.85, "asymmetry": 0.04, "isotope": "2H", "quadrupole_coupling_size_MHz": 0.197, "highest_NQR_line_MHz": 0.15}, "H10": {"Vzz_1e21_V_per_m2": 2.55, "asymmetry": 0.06, "isotope": "2H", "quadrupole_coupling_size_MHz": 0.176, "highest_NQR_line_MHz": 0.135}, "H11": {"Vzz_1e21_V_per_m2": 2.49, "asymmetry": 0.03, "isotope": "2H", "quadrupole_coupling_size_MHz": 0.172, "highest_NQR_line_MHz": 0.13}, "H12": {"Vzz_1e21_V_per_m2": 2.82, "asymmetry": 0.22, "isotope": "2H", "quadrupole_coupling_size_MHz": 0.195, "highest_NQR_line_MHz": 0.157}, "H13": {"Vzz_1e21_V_per_m2": 2.98, "asymmetry": 0.06, "isotope": "2H", "quadrupole_coupling_size_MHz": 0.206, "highest_NQR_line_MHz": 0.157}, "O1": {"Vzz_1e21_V_per_m2": -14.8, "asymmetry": 0.43, "isotope": "17O", "quadrupole_coupling_size_MHz": 9.16, "highest_NQR_line_MHz": 2.66}, "O2": {"Vzz_1e21_V_per_m2": -19.1, "asymmetry": 0.87, "isotope": "17O", "quadrupole_coupling_size_MHz": 11.9, "highest_NQR_line_MHz": 3.2}, "O3": {"Vzz_1e21_V_per_m2": -15.7, "asymmetry": 0.99, "isotope": "17O", "quadrupole_coupling_size_MHz": 9.74, "highest_NQR_line_MHz": 2.58}, "O4": {"Vzz_1e21_V_per_m2": -15.7, "asymmetry": 0.99, "isotope": "17O", "quadrupole_coupling_size_MHz": 9.72, "highest_NQR_line_MHz": 2.58}, "O5": {"Vzz_1e21_V_per_m2": -13.7, "asymmetry": 0.45, "isotope": "17O", "quadrupole_coupling_size_MHz": 8.5, "highest_NQR_line_MHz": 2.46}, "N1": {"Vzz_1e21_V_per_m2": -5.4, "asymmetry": 0.65, "Vzz_axis": "at 90° to the line to its nearest atom, an H", "isotope": "14N", "quadrupole_coupling_size_MHz": 2.67, "highest_NQR_line_MHz": 2.43}, "N2": {"Vzz_1e21_V_per_m2": -7.19, "asymmetry": 0.02, "Vzz_axis": "at 90° to its shortest bond (to C)", "isotope": "14N", "quadrupole_coupling_size_MHz": 3.55, "highest_NQR_line_MHz": 2.68}, "F": {"Vzz_1e21_V_per_m2": 28.7, "asymmetry": 0.04}}}, "ground_state": {"method": "r²SCAN+rVV10", "program": "dft", "energy_above_hull_meV_per_atom": 272, "magnetic_order": "none"}, "notes_on_the_results": {"notes": ["By Löwdin's projections, N1's p orbital along the axis of Vzz holds 1.54 electrons, and the two across it 1.26 each on average; N2's p orbital along the axis of Vzz holds 1.54 electrons, and the two across it 1.19 each on average. These counts move charge from anions to cations, so they compare only between sites with like neighbours, and to about 0.03 electron. In our tests such counts followed large changes of a gradient, but not always those of about 10%.", "Where the asymmetry is near 1, Vzz's sign and axis say little."]}, "run_times": {"this_property": ["r²SCAN+rVV10 single point with electric field gradients (64 atoms, 80 k-points): 36 s on 16 vCPUs (Intel Xeon).", "r²SCAN+rVV10 single point (64 atoms, 80 k-points): 58 s on 16 vCPUs (Intel Xeon).", "Together these used 25 vCPU-minutes."]}}